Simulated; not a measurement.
{"material": "amorphous SiO₂/largely crystalline HfO₂ with an oxide layer of 50% V and 50% Y", "family": "dipole layers between amorphous silica and largely crystalline hafnia", "design": {"dopant": "V", "codopant": "Y", "share": 50}, "added_cations_1e14_per_cm2": {"V": 3.63, "Y": 3.63}, "method": "Learned potentials made this structure. NEP89 quenched the two films, and PET-MAD relaxed them, and then, with every mass set to 25 u, melted the middle of the stack at 5000 K, held it at 3200 K for 4.5 ps, cooled it to 1400 K in 9 ps and then to 100 K, and relaxed it. r²SCAN at 500 eV (PAW, Γ point, dipole correction) then relaxed it for up to 12 steps, towards 0.12 eV/Å. Atoms tagged 0 stayed where the potentials put them, and those tagged 2 moved as one body. The undoped stacks' and crystalline oxides' values were calculated beforehand in the DFT code, with the same PAW files. A threshold shift is the vacuum step of a blank, which is the same stack with a layer of HfO₂, less this stack's.", "check_against_measurements": "This method missed its check: for six elements, differences between mean shifts were 0.32 V off, where 0.25 was allowed and predicting no change gives 0.44. That supports a large change's direction, and not its size. The other quantities are unchecked. No measured shift was compared for V. Measured with Y alone, in other stacks: −0.14 V for 0.1 nm of its oxide, and −0.22 V for 0.7 nm (Zheng et al., IEEE Transactions on Electron Devices, 2022).", "limits": "There is no silicon channel, gate metal or fixed charge, and the layer was put at the interface by hand. The potentials have no explicit long-range electrostatics. PET-MAD's energies favour large dipoles more than r²SCAN's do, so it probably exaggerates differences between layers. The slab's free faces can set its gap. The melt's height is fixed by an assumed volume for each oxide, which the added thickness mostly repeats.", "note": "This is one small glass. Its step scatters from glass to glass by 0.6 to 1.2 V, depending on the layer, so only the mean of many is a prediction. A state's shares are as the DFT code divides it among the atoms, and another division would give other shares.", "zero_of_the_shifts": "The blank only adds HfO₂ to HfO₂, which should shift nothing, yet its vacuum step lies 0.26 ± 0.05 V from that of the stack with no layer, for an unknown cause. So the zero of these shifts is unsure by about that much, and those from the blank were mostly more negative than the measured ones. This layer's mean shift is negative from the blank and positive from the stack with no layer, so the calculation doesn't show which way it moves a threshold.", "threshold_shift_of_all_cells_V": {"mean": -0.261, "standard_error": 0.068, "cells": 127, "mean_from_the_stack_with_no_layer": 0.007}, "r2SCAN": {"vacuum_step_hafnia_less_silica_eV": -2.031, "slab_gap_eV": 2.143, "highest_filled_state_shares": {"O": 0.95, "Si": 0.03, "Hf": 0.0, "Y": 0.02, "V": 0.0}, "lowest_empty_state_shares": {"O": 0.25, "Si": 0.0, "Hf": 0.04, "Y": 0.0, "V": 0.72}, "threshold_shift_V": 0.356, "largest_force_left_eV_per_angstrom": 0.076, "dopants": {"V": {"effective_coordination_number": 3.83, "oxygen_bond_angstrom": 1.719, "share_of_its_oxygens_on_Si": 0.12, "share_of_its_oxygens_on_Hf": 0.62}, "Y": {"effective_coordination_number": 5.01, "oxygen_bond_angstrom": 2.238, "share_of_its_oxygens_on_Si": 0.38, "share_of_its_oxygens_on_Hf": 0.38}}, "Si_O_Si_bridges": 43, "oxygens_on_one_Si": 10, "O_O_bonds": 0}, "structure_from_the_learned_potentials": {"cell_angstrom": [10.5, 10.5, 30.0], "elements": "O O O Si O O O Si Si Si O O O O Si O O O O O O O O O O Si Si O O O Si Si O Si O O Si O O O Si Si Si O Si O O Si O O O O O O O O Si O Si O O Si Si O Si O Si Si O Si O O O Hf O O Hf O O Hf O O O Hf O O Hf Hf Hf O O Hf Hf O O O Hf Hf O O O O O O O Hf O Hf Hf Hf O O O O O O O Hf O O Hf O O Hf O Hf O O O Hf Hf O Hf O O O O O O O O Hf Hf O Y Y O O Y V O O O O V O O O O O O V Y O O O O V", "tags": "100111011010110110000010100110101110001000001010011100100010110000110111221221111112122221112211212222122111121212221111221121111111212112222121111111111111111111111111", "positions_angstrom": [[5.114, 7.558, 13.64], [8.244, 7.063, 5.297], [1.873, 1.411, 7.116], [1.872, 5.735, 11.847], [2.581, 4.49, 15.536], [2.283, 5.967, 10.246], [1.326, 9.439, 7.385], [6.891, 5.951, 11.001], [0.149, 3.031, 9.582], [7.905, 9.722, 8.592], [4.805, 10.372, 11.119], [9.821, 8.393, 6.575], [9.663, 8.21, 13.258], [0.455, 6.566, 11.817], [4.308, 3.884, 6.505], [2.322, 0.144, 12.197], [4.196, 3.711, 10.731], [9.495, 9.501, 8.922], [7.973, 9.884, 5.381], [5.726, 4.216, 5.782], [7.394, 2.097, 5.649], [3.8, 10.243, 7.61], [6.292, 1.959, 10.875], [7.485, 3.846, 7.698], [7.285, 5.768, 9.443], [7.238, 3.66, 6.086], [0.405, 1.994, 6.865], [0.117, 2.335, 11.023], [8.191, 6.68, 11.64], [1.698, 5.361, 7.852], [9.163, 5.37, 15.252], [2.68, 9.256, 8.233], [9.246, 5.578, 13.658], [3.303, 9.863, 11.196], [6.533, 4.501, 11.664], [7.784, 0.582, 7.711], [1.443, 4.853, 6.321], [3.001, 4.612, 5.811], [1.809, 3.422, 9.428], [8.394, 4.509, 5.307], [8.338, 4.94, 8.556], [3.43, 1.327, 7.506], [1.965, 6.646, 8.791], [0.536, 7.417, 8.848], [4.417, 7.169, 12.262], [4.382, 4.26, 8.109], [9.54, 4.274, 9.5], [0.031, 8.687, 7.978], [7.431, 8.528, 7.554], [2.52, 9.679, 9.788], [0.094, 0.264, 13.739], [3.381, 5.939, 12.445], [0.649, 3.451, 6.228], [0.347, 5.81, 5.518], [6.999, 9.953, 9.874], [4.195, 2.248, 6.418], [9.213, 5.822, 5.833], [9.158, 5.789, 7.46], [5.53, 3.22, 11.556], [9.852, 1.128, 5.985], [1.467, 4.5, 13.004], [9.502, 6.765, 12.582], [8.248, 0.815, 6.158], [3.086, 7.684, 8.172], [8.273, 8.459, 6.138], [10.147, 2.132, 8.261], [1.57, 5.272, 14.56], [3.468, 3.449, 9.306], [3.798, 1.894, 8.978], [6.375, 0.327, 11.106], [3.325, 8.361, 11.886], [5.557, 6.885, 11.139], [9.254, 1.067, 22.427], [5.331, 9.903, 23.128], [1.61, 6.824, 14.273], [4.057, 2.761, 24.326], [5.53, 6.224, 22.816], [1.85, 2.045, 17.757], [9.103, 3.917, 22.202], [6.442, 0.592, 16.76], [3.051, 0.113, 19.121], [10.022, 5.981, 20.702], [7.822, 1.279, 15.176], [2.95, 7.786, 24.072], [7.827, 2.786, 19.981], [1.162, 4.437, 22.633], [5.424, 2.691, 22.785], [7.884, 1.024, 23.964], [0.493, 6.433, 22.615], [8.517, 6.595, 16.037], [0.201, 2.478, 20.727], [7.537, 7.979, 17.027], [2.71, 4.44, 23.935], [3.511, 9.741, 24.521], [5.927, 4.32, 18.337], [7.205, 7.032, 21.769], [0.092, 2.635, 22.892], [1.322, 1.198, 19.58], [6.13, 8.172, 23.617], [6.979, 6.011, 24.313], [3.916, 4.344, 22.29], [6.445, 4.409, 22.408], [4.974, 5.545, 20.357], [8.844, 9.545, 23.926], [1.256, 8.381, 23.163], [3.056, 4.696, 20.473], [1.173, 9.474, 17.61], [4.838, 8.696, 15.232], [7.992, 0.67, 19.52], [8.105, 7.645, 23.487], [9.381, 7.966, 18.409], [9.253, 2.694, 24.445], [4.769, 10.01, 16.893], [1.579, 2.77, 24.498], [1.681, 6.195, 24.376], [1.234, 0.778, 22.957], [9.606, 7.937, 22.033], [4.442, 1.013, 20.195], [7.227, 10.483, 12.392], [5.347, 2.845, 20.682], [10.342, 9.874, 22.364], [3.984, 7.814, 22.414], [4.678, 9.657, 20.979], [9.503, 4.097, 20.14], [6.268, 0.081, 24.703], [4.996, 6.406, 18.398], [6.871, 9.294, 15.544], [3.029, 4.88, 18.435], [8.398, 9.556, 20.602], [2.981, 8.527, 20.6], [1.603, 3.954, 17.267], [2.885, 9.167, 15.172], [8.016, 4.337, 23.811], [6.788, 7.323, 18.836], [6.547, 0.962, 22.399], [8.262, 4.066, 15.597], [2.799, 2.524, 20.295], [6.778, 2.776, 24.294], [9.409, 6.07, 23.823], [3.934, 0.964, 22.45], [4.135, 6.052, 24.334], [8.501, 7.375, 20.26], [2.81, 1.16, 24.096], [7.745, 9.898, 17.911], [8.544, 9.998, 13.952], [1.143, 1.863, 12.851], [1.227, 9.788, 20.726], [2.828, 1.645, 14.644], [2.766, 0.254, 16.71], [10.018, 9.472, 17.712], [7.75, 5.259, 19.948], [4.994, 2.776, 13.044], [5.526, 7.245, 16.597], [9.502, 9.334, 16.135], [8.703, 2.444, 16.108], [5.166, 2.075, 15.948], [9.953, 0.539, 18.77], [3.669, 7.704, 18.99], [0.241, 4.999, 15.609], [4.992, 0.132, 14.18], [5.993, 0.895, 18.934], [6.467, 4.06, 19.874], [1.385, 8.917, 13.584], [10.325, 2.295, 16.02], [7.955, 1.985, 17.584], [2.187, 6.474, 21.074], [0.048, 4.23, 18.446], [4.518, 1.721, 14.397]]}, "structure_after_r2SCAN": {"cell_angstrom": [10.5, 10.5, 30.0], "elements": "O O O Si O O O Si Si Si O O O O Si O O O O O O O O O O Si Si O O O Si Si O Si O O Si O O O Si Si Si O Si O O Si O O O O O O O O Si O Si O O Si Si O Si O Si Si O Si O O O Hf O O Hf O O Hf O O O Hf O O Hf Hf Hf O O Hf Hf O O O Hf Hf O O O O O O O Hf O Hf Hf Hf O O O O O O O Hf O O Hf O O Hf O Hf O O O Hf Hf O Hf O O O O O O O O Hf Hf O Y Y O O Y V O O O O V O O O O O O V Y O O O O V", "tags": "100111011010110110000010100110101110001000001010011100100010110000110111221221111112122221112211212222122111121212221111221121111111212112222121111111111111111111111111", "positions_angstrom": [[5.146, 7.793, 13.602], [8.244, 7.063, 5.297], [1.873, 1.411, 7.116], [1.901, 5.917, 11.842], [2.674, 4.796, 15.466], [2.296, 5.988, 10.244], [1.326, 9.439, 7.385], [6.918, 6.085, 10.946], [0.147, 3.057, 9.561], [7.905, 9.722, 8.592], [4.792, 10.522, 11.055], [9.821, 8.393, 6.575], [9.666, 8.454, 13.147], [0.49, 6.761, 11.762], [4.308, 3.884, 6.505], [2.342, 0.324, 12.138], [4.197, 3.767, 10.701], [9.495, 9.501, 8.922], [7.973, 9.884, 5.381], [5.726, 4.216, 5.782], [7.394, 2.097, 5.649], [3.8, 10.243, 7.61], [6.319, 2.078, 10.818], [7.485, 3.846, 7.698], [7.302, 5.84, 9.398], [7.238, 3.66, 6.086], [0.405, 1.994, 6.865], [0.103, 2.406, 11.018], [8.223, 6.822, 11.57], [1.698, 5.361, 7.852], [9.235, 5.693, 15.237], [2.68, 9.256, 8.233], [9.309, 5.861, 13.642], [3.298, 10.002, 11.147], [6.57, 4.63, 11.595], [7.784, 0.582, 7.711], [1.443, 4.853, 6.321], [3.001, 4.612, 5.811], [1.811, 3.432, 9.409], [8.394, 4.509, 5.307], [8.338, 4.94, 8.556], [3.43, 1.327, 7.506], [1.965, 6.646, 8.791], [0.536, 7.417, 8.848], [4.453, 7.34, 12.239], [4.382, 4.26, 8.109], [9.534, 4.29, 9.494], [0.031, 8.687, 7.978], [7.431, 8.528, 7.554], [2.496, 9.735, 9.769], [0.124, 0.456, 13.701], [3.425, 6.104, 12.428], [0.649, 3.451, 6.228], [0.347, 5.81, 5.518], [6.993, 9.998, 9.864], [4.195, 2.248, 6.418], [9.213, 5.822, 5.833], [9.158, 5.789, 7.46], [5.572, 3.353, 11.487], [9.852, 1.128, 5.985], [1.477, 4.702, 12.988], [9.532, 6.992, 12.502], [8.248, 0.815, 6.158], [3.086, 7.684, 8.172], [8.273, 8.459, 6.138], [10.147, 2.132, 8.261], [1.61, 5.512, 14.503], [3.466, 3.453, 9.289], [3.798, 1.894, 8.978], [6.368, 0.44, 11.042], [3.343, 8.513, 11.859], [5.593, 7.026, 11.121], [9.264, 1.555, 22.331], [5.34, 10.392, 23.032], [1.638, 7.053, 14.175], [4.066, 3.249, 24.23], [5.539, 6.712, 22.72], [1.874, 2.443, 17.612], [9.11, 4.391, 22.097], [6.441, 0.906, 16.638], [3.064, 0.551, 19.044], [10.03, 6.454, 20.618], [7.741, 1.607, 14.993], [2.96, 8.275, 23.976], [7.896, 3.223, 19.807], [1.172, 4.925, 22.537], [5.433, 3.179, 22.689], [7.893, 1.512, 23.868], [0.502, 6.921, 22.519], [8.641, 6.947, 16.015], [0.224, 2.931, 20.642], [7.593, 8.333, 16.955], [2.719, 4.928, 23.839], [3.52, 10.23, 24.425], [5.978, 4.751, 18.23], [7.21, 7.511, 21.678], [0.101, 3.123, 22.796], [1.34, 1.678, 19.473], [6.139, 8.66, 23.521], [6.988, 6.5, 24.217], [3.926, 4.832, 22.194], [6.454, 4.898, 22.312], [5.013, 5.994, 20.267], [8.854, 10.033, 23.83], [1.265, 8.87, 23.067], [3.088, 5.194, 20.39], [1.215, 9.786, 17.529], [4.864, 8.993, 15.151], [8.018, 1.104, 19.363], [8.114, 8.134, 23.391], [9.433, 8.366, 18.344], [9.262, 3.182, 24.349], [4.784, 10.313, 16.826], [1.588, 3.258, 24.402], [1.69, 6.684, 24.28], [1.244, 1.266, 22.861], [9.615, 8.42, 21.952], [4.475, 1.479, 20.076], [7.19, 10.61, 12.351], [5.394, 3.302, 20.58], [10.351, 10.362, 22.268], [3.993, 8.302, 22.318], [4.72, 10.141, 20.884], [9.542, 4.558, 20.05], [6.277, 0.569, 24.607], [5.013, 6.834, 18.324], [6.9, 9.603, 15.466], [3.155, 5.381, 18.34], [8.455, 10.03, 20.498], [3.014, 9.027, 20.487], [1.746, 4.38, 17.234], [2.911, 9.447, 15.102], [8.026, 4.826, 23.715], [6.832, 7.74, 18.762], [6.557, 1.451, 22.303], [8.293, 4.417, 15.561], [2.83, 3.016, 20.143], [6.787, 3.265, 24.198], [9.418, 6.558, 23.727], [3.943, 1.453, 22.354], [4.144, 6.54, 24.238], [8.514, 7.848, 20.184], [2.819, 1.648, 24.0], [7.737, 10.253, 17.834], [8.56, 10.245, 13.88], [1.15, 2.048, 12.825], [1.228, 10.289, 20.628], [2.832, 1.931, 14.565], [2.792, 0.579, 16.614], [10.064, 9.853, 17.639], [7.78, 5.698, 19.861], [5.069, 3.01, 13.009], [5.581, 7.581, 16.517], [9.511, 9.706, 16.071], [8.682, 2.741, 15.911], [5.117, 2.404, 15.935], [9.997, 0.946, 18.622], [3.738, 8.179, 18.916], [0.312, 5.282, 15.598], [5.021, 0.449, 14.174], [6.009, 1.326, 18.814], [6.526, 4.486, 19.753], [1.394, 9.144, 13.519], [10.281, 2.515, 15.742], [7.989, 2.291, 17.419], [2.216, 6.968, 20.974], [0.204, 4.667, 18.427], [4.526, 2.035, 14.366]]}, "run_times": ["melt and quench of 2 cells with the learned potential PET-MAD, 64 runs (168 atoms): 2,280 to 5,525 s each on 4 vCPUs (AMD EPYC, Intel Xeon).", "r²SCAN relaxation, 128 runs (168 atoms): 89 to 735 s each on 16 vCPUs (AMD EPYC, Intel Xeon).", "HSE06 single point, 4 runs (168 atoms): 454 to 712 s each on 16 vCPUs (AMD EPYC)."]}